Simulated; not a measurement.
{"formula": "CsSrUBr6", "space_group": "P-31c", "property": "magnetic ground state among collinear orders", "method": {"name": "r²SCAN+U (U = 1 eV on uranium)", "program": "dft", "known_error": "On oxides and halides of Ce and uranium we have tested it on only two measured magnets, which are too few to give its error."}, "notes": ["The moments are spins alone, and a site's is that within a sphere whose radius is about 0.4 of its atom's shortest bond.", "The values with spin–orbit coupling rest on a further run, with no atom moved and the spins started along c. All the others leave it out. A small change in an actinide's spin doesn't show that the coupling matters little.", "The moments on uranium are the spins alone, without the orbital moment, which opposes the spin and is usually as large or larger. The real moments on uranium, and their order, may be quite different, or they may vanish.", "In our tests on UO₂, CeO₂ and CeF₃, the gap in r²SCAN+U was about 1 to 3 eV too narrow (against the measured gaps in Chen and Kaltsoyannis, J. Phys. Chem. C 126, 11426, 2022; Lukens et al., Chemical Science, 2023; and Itoh et al., Journal of Luminescence, 2009).", "With spin–orbit coupling a gap in r²SCAN+U is usually too narrow, so it needn't be nearer the real one than the gap without."], "caution": "Some of these results are doubtful; see the notes after them.", "structure": {"cell": {"a": 7.856, "c": 15.382}, "sites": [["Cs", "2b", 0, 0, 0], ["Sr", "2c", "1/3", "2/3", 0.25], ["U", "2d", "2/3", "1/3", 0.25], ["Br", "12i", 0.0115, 0.3822, 0.6399]], "relaxed_in": "r²SCAN+U (U = 1 eV on uranium)", "starting_structure": "a calculated one from the Alexandria database"}, "values": {"magnetic_order": "ferromagnetic", "kind_of_order_is_decided_in_this_method": false, "net_moment_μB_per_formula_unit": 3.0, "magnetisation_T": 0.085, "site_moments_μB": {"U": 2.79}, "with_spin_orbit": {"sizes_of_spin_moments_μB": {"U": 2.68}, "net_spin_moment_μB_per_formula_unit": 2.9}, "without_it_on_the_same_k_points": {"sizes_of_spin_moments_μB": {"U": 2.79}, "net_spin_moment_μB_per_formula_unit": 3.0}}, "ground_state": {"method": "r²SCAN+U", "program": "dft", "energy_above_hull_meV_per_atom": 31}, "notes_on_the_results": {"notes": ["The magnetic order is undecided, since the lowest states are too close to rank with confidence. One of them has opposed spins and no net moment, and the values are for another. The spins lie 7.9 Å or more apart and hardly couple, so they would be paramagnetic at all but the lowest temperatures.", "This is the lowest state found from seven collinear starts. With the full k-points, and relaxed only where that promised a gain, the best other state, in which the share of U–U pairs that are opposed is none at 7.86 Å and all at 8.93 Å, lies within 0.1 meV per U of it.", "The electrons with a U may settle in several states, and this is the lowest that a search found in this cell. A run that starts from free atoms' orbitals, with high parallel spins, ends instead in a metal. That lies 82 meV per atom above the lowest state that a search of the orbitals finds, with both on a starting guess that a learned potential had relaxed and DFT hadn't."]}}